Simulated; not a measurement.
{"material": "amorphous Ho₀.₇Ta₀.₃O₁.₈ on GaN", "family": "amorphous insulators on GaN and silicon carbide", "design": {"channel": "GaN", "host": "Ho", "guest": "Ta", "share": 0.3, "nitrogen": 0}, "what": "one cell of amorphous Ho₀.₇Ta₀.₃O₁.₈", "formula": "Ho24Ta10O61", "method": "Quenched from the melt with the learned potential PET-MAD, which also gave the vibrations, and relaxed with its cell in r²SCAN (our DFT code). The gap with vibrations is from one snapshot, so its difference from the gap at rest is noisy. A gap is at Γ. It passes over one filled level for every 20 anions, and up to as many empty ones that are spread over fewer than ten atoms. The optical permittivity is from r²SCAN in VASP.", "check_against_measurements": {"summary": "Barriers for holes were compared with 18 photoemission values from three groups, mostly of simple oxides on GaN. A change of insulator within one group's values was 0.63 eV off, against 1.03 eV for predicting no change, but among the metal oxides alone it was hardly better than predicting no change. Barriers for electrons failed the same check (1.6 eV off, no better than no change), and oxynitrides, the interface's own dipole and the other properties are unchecked.", "properties": {"barrier for holes": {"bar": "missed, with an error in a change of 0.63 eV, where 0.5 was allowed and predicting no change gives 1.03", "least_change_taken_as_resolved": "0.65 eV"}}, "failed": {"barrier for electrons": "an error in a change of 1.63 eV, against a bar of 0.50 and 1.60 for predicting no change"}}, "known_limit": "Against 12 measured cases on GaN and SiC, ten of this method's conduction edges were within about 0.8 eV, as often high as low. MgO's was about 3 eV too low, and that of an oxide of Al and Ti 1.5 eV too high. So a change in the barrier for electrons between insulators was no better than predicting none. Where our DFT code holds a lanthanide's 4f shell in the core, it uses pslibrary's PAW files with an added f projector. That projector was set by agreement with VASP, so a repeat in VASP isn't wholly independent.", "caveats": ["The learned potential treated Ho as Y. DFT has Ho with its 4f shell in the core, so the edges leave out any 4f levels.", "By our own rule, a cell is partly crystallised if its cations' strongest Bragg peak is over half a perfect crystal's. Glassy ones have 0.15 to 0.4 of it, and some lie between.", "The hybrid's gaps of these glasses can miss those of real films by about 2 eV either way. Silica's is 9.9 eV against a measured 8.9 (Afanas'ev and Stesmans, 2000), and MgO's barriers on GaN are 2.3 eV for holes and 0.1 for electrons, against a measured 1.2 and 2.8 (Supardan and colleagues, 2019)."], "quench_ps": 13.8, "partly_crystallised": false, "density_g_cm3": 8.196, "optical_permittivity_zz": 3.86, "gap_ev": {"r2scan": 4.054, "hse06": 5.101, "dielectric_dependent_pbe0": 5.947, "dielectric_dependent_pbe0_with_vibrations": 5.793}, "cations": {"Ho": {"anions_around": 6.542, "median_bond_angstrom": 2.276}, "Ta": {"anions_around": 5.8, "median_bond_angstrom": 1.973}}, "largest_force_left_ev_angstrom": 0.047, "structure_from_learned_potential": {"lattice_angstrom": [[11.251, 0.0, 0.0], [0.0, 11.251, 0.0], [0.0, 0.0, 11.251]], "sites_fractional": [["O", 0.0515, 0.3872, 0.9123], ["O", 0.5556, 0.8109, 0.877], ["O", 0.52, 0.7132, 0.6052], ["Ho", 0.2195, 0.7821, 0.0504], ["Ho", 0.0497, 0.2808, 0.3494], ["O", 0.0868, 0.6946, 0.4331], ["Ta", 0.9211, 0.439, 0.5814], ["O", 0.108, 0.6705, 0.1997], ["Ho", 0.2784, 0.4502, 0.5997], ["Ta", 0.3964, 0.4994, 0.9729], ["Ho", 0.9258, 0.234, 0.8566], ["Ho", 0.2405, 0.2911, 0.8698], ["O", 0.765, 0.9776, 0.3175], ["O", 0.5075, 0.5853, 0.8577], ["Ho", 0.7336, 0.992, 0.8971], ["O", 0.3506, 0.1382, 0.7739], ["Ta", 0.7147, 0.8532, 0.2326], ["O", 0.3074, 0.6446, 0.9495], ["O", 0.9507, 0.547, 0.7142], ["O", 0.0771, 0.4269, 0.5302], ["O", 0.0637, 0.9094, 0.0433], ["Ta", 0.2311, 0.1349, 0.604], ["Ho", 0.6098, 0.283, 0.9908], ["O", 0.7106, 0.3464, 0.1664], ["O", 0.8025, 0.7833, 0.8889], ["Ho", 0.5214, 0.1963, 0.6797], ["O", 0.9749, 0.1553, 0.2145], ["O", 0.5972, 0.0058, 0.7345], ["O", 0.2974, 0.7824, 0.4343], ["O", 0.7847, 0.1743, 0.9879], ["O", 0.8761, 0.549, 0.124], ["Ho", 0.1684, 0.8051, 0.5802], ["Ho", 0.1109, 0.585, 0.808], ["Ta", 0.2224, 0.6657, 0.3309], ["Ta", 0.5052, 0.14, 0.3976], ["O", 0.5315, 0.9621, 0.4738], ["Ho", 0.0766, 0.9551, 0.8392], ["O", 0.6032, 0.1337, 0.2552], ["O", 0.2611, 0.4266, 0.052], ["Ta", 0.7144, 0.5146, 0.1355], ["Ho", 0.6051, 0.4532, 0.736], ["Ho", 0.3835, 0.7127, 0.7706], ["Ho", 0.4422, 0.851, 0.3252], ["O", 0.2416, 0.6451, 0.655], ["O", 0.0413, 0.7856, 0.731], ["O", 0.785, 0.9336, 0.0852], ["O", 0.7115, 0.6195, 0.7588], ["O", 0.4511, 0.378, 0.6393], ["O", 0.6766, 0.4608, 0.5537], ["O", 0.9023, 0.0382, 0.8171], ["O", 0.0511, 0.4503, 0.2649], ["O", 0.5541, 0.9144, 0.1695], ["O", 0.2036, 0.2421, 0.2236], ["Ho", 0.795, 0.1188, 0.1773], ["Ho", 0.9405, 0.5972, 0.3291], ["O", 0.8725, 0.3628, 0.4252], ["O", 0.7023, 0.5397, 0.3073], ["Ta", 0.6578, 0.6809, 0.9082], ["O", 0.3257, 0.0024, 0.0629], ["O", 0.3271, 0.7399, 0.2115], ["O", 0.7229, 0.8213, 0.5939], ["O", 0.4435, 0.354, 0.9012], ["O", 0.6816, 0.6899, 0.0818], ["O", 0.2707, 0.4706, 0.7999], ["O", 0.6495, 0.2769, 0.7988], ["O", 0.6259, 0.1884, 0.5031], ["O", 0.2608, 0.8582, 0.8707], ["O", 0.3848, 0.1402, 0.5314], ["O", 0.1101, 0.1433, 0.9279], ["O", 0.6146, 0.7647, 0.3414], ["O", 0.4911, 0.4907, 0.1107], ["O", 0.444, 0.231, 0.1127], ["O", 0.1895, 0.2777, 0.6776], ["O", 0.6853, 0.4902, 0.964], ["Ho", 0.4125, 0.9794, 0.8606], ["Ho", 0.3472, 0.3666, 0.2274], ["O", 0.5568, 0.0721, 0.9818], ["O", 0.2894, 0.5177, 0.3694], ["O", 0.8561, 0.7572, 0.2454], ["Ho", 0.0676, 0.4884, 0.0796], ["O", 0.1614, 0.9929, 0.6588], ["Ho", 0.6808, 0.3574, 0.3955], ["Ho", 0.6703, 0.6459, 0.4883], ["Ta", 0.4676, 0.0662, 0.1323], ["Ho", 0.8641, 0.7228, 0.6925], ["O", 0.3929, 0.043, 0.2944], ["O", 0.4013, 0.8877, 0.6821], ["O", 0.4733, 0.3013, 0.3629], ["O", 0.8928, 0.3123, 0.6814], ["Ho", 0.9198, 0.77, 0.0595], ["O", 0.8627, 0.6089, 0.5124], ["O", 0.0588, 0.6607, 0.9749], ["Ta", 0.5639, 0.8829, 0.6162], ["Ho", 0.1332, 0.0966, 0.1157], ["O", 0.1443, 0.1546, 0.4696]]}, "structure_after_r2scan": {"lattice_angstrom": [[11.123, -0.147, -0.072], [-0.147, 10.887, -0.16], [-0.072, -0.16, 11.288]], "sites_fractional": [["O", 0.0557, 0.3934, 0.9065], ["O", 0.5692, 0.8145, 0.8717], ["O", 0.5158, 0.6943, 0.6086], ["Ho", 0.2241, 0.786, 0.0523], ["Ho", 0.0584, 0.2981, 0.3459], ["O", 0.084, 0.7005, 0.4317], ["Ta", 0.9051, 0.4315, 0.5759], ["O", 0.0916, 0.6931, 0.1917], ["Ho", 0.2803, 0.4536, 0.5689], ["Ta", 0.4003, 0.5141, 0.9863], ["Ho", 0.9241, 0.2286, 0.8493], ["Ho", 0.2423, 0.3019, 0.8663], ["O", 0.7697, 0.9946, 0.3151], ["O", 0.5204, 0.5744, 0.8581], ["Ho", 0.7309, 0.9843, 0.8985], ["O", 0.3406, 0.136, 0.7706], ["Ta", 0.7176, 0.859, 0.2343], ["O", 0.3768, 0.6851, 0.9846], ["O", 0.9285, 0.54, 0.7117], ["O", 0.0675, 0.4324, 0.5266], ["O", 0.065, 0.9155, 0.0392], ["Ta", 0.2191, 0.1428, 0.6062], ["Ho", 0.6033, 0.2814, 0.9854], ["O", 0.711, 0.3345, 0.165], ["O", 0.8167, 0.7828, 0.8942], ["Ho", 0.5123, 0.1935, 0.678], ["O", 0.9763, 0.1771, 0.2002], ["O", 0.5811, 0.0056, 0.7349], ["O", 0.3012, 0.7616, 0.4328], ["O", 0.7841, 0.1736, 0.9784], ["O", 0.8795, 0.5418, 0.1363], ["Ho", 0.1863, 0.8007, 0.583], ["Ho", 0.0978, 0.5781, 0.7975], ["Ta", 0.2064, 0.6471, 0.3243], ["Ta", 0.4943, 0.134, 0.4009], ["O", 0.5158, 0.9538, 0.477], ["Ho", 0.0743, 0.9466, 0.8371], ["O", 0.5975, 0.1344, 0.263], ["O", 0.2648, 0.4585, 0.076], ["Ta", 0.7091, 0.5106, 0.1368], ["Ho", 0.6132, 0.452, 0.7289], ["Ho", 0.3825, 0.6921, 0.7789], ["Ho", 0.4399, 0.834, 0.3211], ["O", 0.2389, 0.6267, 0.6533], ["O", 0.0468, 0.7735, 0.7253], ["O", 0.7862, 0.9374, 0.0864], ["O", 0.7139, 0.6247, 0.7552], ["O", 0.4484, 0.386, 0.6424], ["O", 0.7052, 0.4449, 0.5537], ["O", 0.8994, 0.0291, 0.8123], ["O", 0.0881, 0.487, 0.2784], ["O", 0.5532, 0.9069, 0.169], ["O", 0.207, 0.2503, 0.2235], ["Ho", 0.7948, 0.1323, 0.1697], ["Ho", 0.9316, 0.6029, 0.3331], ["O", 0.8755, 0.3681, 0.4011], ["O", 0.696, 0.5328, 0.3107], ["Ta", 0.6659, 0.6804, 0.9086], ["O", 0.3208, 0.9932, 0.0578], ["O", 0.3191, 0.7178, 0.2131], ["O", 0.7138, 0.8234, 0.5938], ["O", 0.433, 0.3514, 0.914], ["O", 0.6909, 0.6906, 0.0848], ["O", 0.2802, 0.5089, 0.8434], ["O", 0.6433, 0.2751, 0.7967], ["O", 0.6184, 0.1834, 0.5079], ["O", 0.2527, 0.8421, 0.8637], ["O", 0.37, 0.1382, 0.5304], ["O", 0.1115, 0.1477, 0.9222], ["O", 0.6191, 0.7647, 0.3442], ["O", 0.5144, 0.4863, 0.1158], ["O", 0.444, 0.2284, 0.1176], ["O", 0.1939, 0.2987, 0.6796], ["O", 0.6992, 0.484, 0.9638], ["Ho", 0.4052, 0.9745, 0.8569], ["Ho", 0.3575, 0.3719, 0.231], ["O", 0.5539, 0.0674, 0.9826], ["O", 0.2981, 0.5066, 0.38], ["O", 0.8594, 0.7656, 0.2517], ["Ho", 0.0672, 0.4968, 0.0797], ["O", 0.1481, 0.9952, 0.6557], ["Ho", 0.682, 0.3425, 0.3838], ["Ho", 0.6658, 0.6405, 0.487], ["Ta", 0.466, 0.0593, 0.1331], ["Ho", 0.8624, 0.7301, 0.6859], ["O", 0.3857, 0.0285, 0.2912], ["O", 0.3854, 0.8698, 0.6801], ["O", 0.4694, 0.3031, 0.373], ["O", 0.8955, 0.2956, 0.6687], ["Ho", 0.9283, 0.7706, 0.0694], ["O", 0.858, 0.6228, 0.5109], ["O", 0.0699, 0.6594, 0.9693], ["Ta", 0.5522, 0.8744, 0.6171], ["Ho", 0.1304, 0.1037, 0.1076], ["O", 0.1335, 0.1711, 0.4718]]}, "run_times": ["r²SCAN and HSE06 on the channel's crystal in our DFT code (4 atoms): 11 s on 16 vCPUs (Intel Xeon).", "melt, quench and vibrations of the glass with PET-MAD, 6 runs (95 atoms): 1,827 to 1,907 s each on 4 vCPUs (AMD EPYC).", "r²SCAN relaxation of the glass in our DFT code, 6 runs (95 atoms): 103 to 598 s each on 16 vCPUs (AMD EPYC).", "levels of the glass in our DFT code, once with HSE06 and twice with dielectric-dependent PBE0, 6 runs (95 atoms): 207 to 459 s each on 16 vCPUs (AMD EPYC, Intel Xeon).", "melt and quench of the insulator on the channel with PET-MAD, 10 runs (278 atoms): 1,091 to 1,837 s each on 16 vCPUs (AMD EPYC, Intel Xeon).", "r²SCAN relaxation of the stack in our DFT code, 10 runs (368 atoms): 366 to 1,556 s each on 16 vCPUs (AMD EPYC, Intel Xeon)."]}